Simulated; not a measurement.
{"formula": "SrSnO3", "space_group": "Imma", "property": "core-level binding energy in X-ray photoemission", "of": {"line": "Sn 3d5/2"}, "method": {"name": "HSE06 without the valence electrons' spin–orbit coupling, with a core electron taken out of one atom in a supercell of 80 atoms, and the valence electrons relaxed (ΔSCF)", "program": "dft", "known_error": "In our tests without moments, this calculation in HSE06 put 15 measured lines of elements past Ti too low by 0.4 to 2.8 eV, so only differences between one element's crystals should be set against measurements."}, "notes": ["The hole leaves the supercell charged. The DFT code adds 0.51 eV for its periodic images, with the electrons' permittivity of 3.9 to 4.0 that it gives in r²SCAN.", "Counted from the valence band's top, an energy tells as much of that top as of the atom's charge, and a spectrum that is counted from the Fermi level would lie higher.", "The energies are the calculation's own, with no measured line to set their scale. In the supercell, the DFT code's search for a lower state of the electrons was off. Satellites, vibrations and surfaces are left out.", "The remaining notes are on the crystal's structure and ground state.", "The gap in r²SCAN is typically 20 to 30% too narrow, by our tests."], "values": {"binding_energy_from_the_valence_band_top_eV": 480.83, "counted_from": "the valence band's top"}, "structure": {"cell": {"a": 5.717, "b": 8.051, "c": 5.763}, "sites": [["Sr", "4e", 0, 0.25, 0.4927], ["Sn", "4a", 0, 0, 0], ["O", "4e", 0, 0.25, 0.9268], ["O", "8g", 0.25, 0.0402, 0.25]], "relaxed_in": "r²SCAN", "starting_structure": "a calculated one from the Materials Project"}, "ground_state": {"method": "r²SCAN", "program": "dft", "energy_above_hull_meV_per_atom": 0, "magnetic_order": "none"}, "notes_on_the_results": {"notes": ["The same calculation in plain r²SCAN gives 484.04 eV. Part of that difference is the core's own, and alike in all of the element's crystals."]}, "run_times": {"this_property": ["HSE06 single point (10 atoms, 32 k-points): 8 s on 16 vCPUs (AMD EPYC).", "r²SCAN DFPT permittivity and Born charges with their ground state (10 atoms, 5×5×5 k-mesh, 5×5×5 k-mesh for the density and further k-points of its own for the field's response): 13 s on 16 vCPUs (AMD EPYC).", "pydefect, image-charge correction: 2 s on 4 vCPUs (Intel Xeon).", "HSE06 ΔSCF core-level binding energy from a ground state and a spin-polarised core-hole run (80 atoms, 4 k-points): 11 min on 32 vCPUs (AMD EPYC).", "r²SCAN single point (10 atoms, 32 k-points): 4 s on 4 vCPUs (AMD EPYC).", "r²SCAN ΔSCF core-level binding energy from a ground state and a spin-polarised core-hole run (80 atoms, 4 k-points): 46 s on 16 vCPUs (AMD EPYC).", "Together these used 6.4 vCPU-hours."]}}